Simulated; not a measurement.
{"property": "binding energies and charge levels of a defect pair", "host": "germanium", "formula": "Ge", "space_group": "Fd-3m", "defect": "Al on a site of Ge next to Al on a site of Ge", "symbol": "Al_Ge–Al_Ge", "method": "The defects' values and the gaps are calculated by DFT, and not measured. The main ones are the hybrid HSE06's, with r²SCAN's beside them where those were obtained. The program is the DFT code, a plane-wave PAW code, at 420 eV, with one mean-value k-point in each supercell. In every functional the cell is held at r²SCAN's lattice, and the host's sites and the distances between them are r²SCAN's. At each charge r²SCAN relaxed many starts in the small cell (sites, bonds made or broken, spins and random moves), and the best of those in the main cell. HSE06 then relaxed the best few at the charges that might be stable, with further starts where a carrier might settle on one atom. In the main cell the lowest states' energies add r²SCAN's change from that k-point to a 2×2×2 mesh. Charged cells have Kumagai and Oba's correction (Phys. Rev. B 89, 195205), by our own code, with the static permittivity. Band edges are the perfect crystal's in the same functional, a hybrid's from a coarse mesh plus r²SCAN's change to a fine one, and they aren't shifted to the measured gap. A state's change to the 2×2×2 mesh is less sure where it holds a carrier weakly, since r²SCAN then leaves a level partly filled on that mesh. As a check of the size, r²SCAN's lowest structures were relaxed again in the large cell. There is no spin–orbit coupling, dispersion term or vibrational energy. Each run's spin is collinear and fixed. Open shells with no net spin were tried only on dangling bonds in a covalent crystal, or where some moments had turned over by themselves. Holes on separate anions were mostly tried only with parallel spins, so their net spin is undecided.", "known_error": "Against 60 measured levels of pairs, most of them in Si and none a deep one in an oxide, this method's HSE06 missed by 0.09 eV on average and by at most 0.42, so close levels or spins may be in the wrong order, and 14 of the 60 came out metastable or at or beyond a band's edge. Against 18 measured binding energies HSE06 missed by 0.21 eV on average and by at most 0.74, nearly always binding too strongly. Other functionals' values weren't checked against measurements. Levels in wide-gap oxides and nitrides are probably less sure, since they move with the share of exact exchange. The large cell moved about 95% of r²SCAN's levels and bindings by 0.09 eV or less, though it tends to move a layered host's further. Searching 61 defects again, with three times the random moves, found a lower state in HSE06 for 5 of them, by 0.2 to 0.5 eV, and at 7 of 183 stable charges.", "definitions": "The two parts are nearest neighbours of their kinds of site, and an interstitial lies beside its partner or on an atom beside it. A binding energy is the separate parts' energy less the pair's, so it's positive where they attract. At a fixed charge the parts share it in the cheapest way that their counted states allow, which may leave a hole (h⁺) or an electron (e⁻) to the crystal. At a given Fermi level each has its own stable charge, and electrons come and go at that level. A neutral defect is the lowest of its neutral state and its charged ones with their carriers given to the crystal, at the band's edge or self-trapped. Each charge has the lowest sites, shape and spin that were found for it, so a level may join states on unlike sites. Levels are thermodynamic. Stable charges, structures and unlabelled values are HSE06's. A level at or just beyond an edge is of a localised state, and may lie inside the real gap, above all where HSE06's is too narrow. Another functional's values are for the same charges, from its own valence band, and may lie outside its own gap. They're left out where no such state was obtained in it, or its lowest isn't counted. A state isn't counted if a carrier has over 30% of its weight spread on the far half of the atoms, so shallow, hydrogen-like levels are missing, and such a donor or acceptor shows as charged across the gap. Nor is one in which the host breaks down at an extreme charge, by joining its anions with more holes than the parts bring or by further atoms leaving their sites, though most that have a milder charge's shape do count, as do most pairs with v_O at +2. Such states weren't searched in full. A state's energy is its cell's less the perfect cell's, with its electrons exchanged at the valence band's top and no reservoir for its atoms. Its nearest atoms are in Å from its middle. An atom's moment is the spin in its share of the cell, which can be a neighbour's dangling bond's. A small v is a vacancy.", "notes_with_values_in_HSE06_unless_they_name_another_method": [], "band_gap_eV": {"HSE06": 0.75, "r2SCAN": 0.35}, "binding_energies": {"at_fixed_charge": [{"reaction": "Al_Ge(-1) + Al_Ge(-1) + 2 h⁺ → Al_Ge–Al_Ge(0)", "binding_eV": {"HSE06": -0.49}}, {"reaction": "Al_Ge(-1) + Al_Ge(-1) + h⁺ → Al_Ge–Al_Ge(-1)", "binding_eV": {"HSE06": -0.52}}, {"reaction": "Al_Ge(-1) + Al_Ge(-1) → Al_Ge–Al_Ge(-2)", "binding_eV": {"HSE06": -0.82, "r2SCAN": -0.83, "r2SCAN_in_the_large_cell": -0.82}}], "by_fermi_level_in_HSE06": [{"fermi_level": "the valence band's top", "reaction": "Al_Ge(-1) + Al_Ge(-1) → Al_Ge–Al_Ge(0) + 2 e⁻", "binding_eV": {"HSE06": -0.49}}, {"fermi_level": "mid-gap", "reaction": "Al_Ge(-1) + Al_Ge(-1) → Al_Ge–Al_Ge(-2)", "binding_eV": {"HSE06": -0.82}}, {"fermi_level": "the conduction band's bottom", "reaction": "Al_Ge(-1) + Al_Ge(-1) → Al_Ge–Al_Ge(-2)", "binding_eV": {"HSE06": -0.82}}], "between_neutral_defects_in_HSE06": {"binding_eV": {"HSE06": -0.49}, "with_their_carriers_in_the_crystal": ["Al_Ge(-1)"]}, "further_apart_in_r2SCAN": {"charge": -2, "about": "Some pairings beyond nearest neighbours, on the nearest pair's kinds of site, each relaxed once at its spin, with no search. A negative energy means that it's bound more strongly.", "pairings": [{"sites_apart_Å": 4.01, "energy_above_the_nearest_pair_eV": {"r2SCAN": -0.61}}, {"sites_apart_Å": 4.71, "energy_above_the_nearest_pair_eV": {"r2SCAN": -0.66}}, {"sites_apart_Å": 5.68, "energy_above_the_nearest_pair_eV": {"r2SCAN": -0.68}}]}}, "stable_charges_in_HSE06": [0, -1, -2], "charge_transition_levels": [{"transition": "(0/-1)", "above_valence_band_eV": {"HSE06": 0.03, "r2SCAN": 0.01, "r2SCAN_in_the_large_cell": 0.06}, "below_conduction_band_in_HSE06_eV": 0.72}, {"transition": "(-1/-2)", "above_valence_band_eV": {"HSE06": 0.3, "r2SCAN": 0.19, "r2SCAN_in_the_large_cell": 0.22}, "below_conduction_band_in_HSE06_eV": 0.45}], "parts_alone": {"Al_Ge": {"stable_charges_in_HSE06": [-1], "charge_transition_levels": []}}, "states": [{"method": "HSE06, with r²SCAN's change to the finer mesh in its energy", "charge": 0, "stable_for_fermi_levels_eV": [0.0, 0.03], "net_spin_μB": 0, "structure": "One Al lies on a 4-fold site of Ge, with 3 Ge at 2.43 to 2.44 Å and 1 Al at 2.71 Å. One Al lies on a 4-fold site of Ge, with 3 Ge at 2.43 to 2.45 Å and 1 Al at 2.71 Å. Those two atoms are 2.71 Å apart.", "energy_eV": {"HSE06": 7517.284}, "of_which_Kumagai_Oba_correction_eV": 0, "nearest_atoms": ["Al -0.79 -0.79 -0.78", "Al 0.79 0.79 0.78", "Ge -2.12 -2.12 0.76", "Ge 2.13 2.13 -0.75", "Ge 0.78 -2.11 -2.11", "Ge -2.11 0.78 -2.10", "Ge 2.12 -0.77 2.11", "Ge -0.77 2.12 2.11"]}, {"method": "HSE06, with r²SCAN's change to the finer mesh in its energy", "charge": -1, "stable_for_fermi_levels_eV": [0.03, 0.3], "net_spin_μB": 1, "structure": "One Al lies on a 4-fold site of Ge, with 3 Ge at 2.44 to 2.45 Å and 1 Al at 2.61 Å. One Al lies on a 4-fold site of Ge, with 3 Ge at 2.44 to 2.45 Å and 1 Al at 2.61 Å. Those two atoms are 2.61 Å apart. Its largest moments, in μB, are 0.21 on Al and 0.21 on Al.", "energy_eV": {"HSE06": 7517.309}, "of_which_Kumagai_Oba_correction_eV": 0.113, "nearest_atoms": ["Al -0.75 -0.75 -0.76", "Al 0.75 0.75 0.76", "Ge 2.12 2.13 -0.73", "Ge -2.12 -2.12 0.73", "Ge 2.12 -0.74 2.12", "Ge -2.12 0.75 -2.12", "Ge -0.74 2.12 2.12", "Ge 0.75 -2.12 -2.12"]}, {"method": "HSE06, with r²SCAN's change to the finer mesh in its energy", "charge": -2, "stable_for_fermi_levels_eV": [0.3, 0.75], "net_spin_μB": 0, "structure": "One Al lies on a 4-fold site of Ge, with 3 Ge at 2.44 to 2.45 Å and 1 Al at 2.47 Å. One Al lies on a 4-fold site of Ge, with 3 Ge at 2.44 to 2.45 Å and 1 Al at 2.47 Å. Those two atoms are 2.47 Å apart.", "energy_eV": {"HSE06": 7517.607}, "of_which_Kumagai_Oba_correction_eV": 0.351, "nearest_atoms": ["Al 0.72 -0.71 0.71", "Al -0.72 0.71 -0.71", "Ge -2.13 -0.69 -2.14", "Ge 2.13 0.69 2.14", "Ge -2.13 2.14 0.69", "Ge 2.13 -2.14 -0.69", "Ge 0.69 2.13 -2.12", "Ge -0.69 -2.13 2.13"]}], "search": {"charges_tried": [-4, -3, -2, -1, 0, 1, 2], "r2SCAN_relaxations_in_the_small_cell": 187, "r2SCAN_relaxations_in_the_main_cell": 8, "HSE06_relaxations": 5}, "host_crystal": {"lattice": "relaxed in r²SCAN", "primitive_cell_Å": ["0.0000 2.8377 -2.8377", "-2.8373 -2.8377 0.0000", "0.0000 2.8377 2.8377"], "atoms_Å": ["Ge -2.1280 0.7094 -2.1283", "Ge -0.7093 2.1283 2.1283"], "static_permittivity_in_r2SCAN_xx_yy_zz": [17.6, 17.6, 17.6], "supercells": {"small": {"atoms": 64, "nearest_image_Å": 11.3}, "main": {"atoms": 216, "nearest_image_Å": 17.0, "matrix": [[3, 6, 3], [3, 0, 3], [3, 0, -3]], "k_point": [0.23, -0.23, -0.25]}, "large": {"atoms": 440, "nearest_image_Å": 23.7}}}, "run_times": ["search of many r²SCAN relaxations, four at a time, in the small cell, 9 runs (64 atoms): 490 to 1,635 s each on 16 vCPUs (AMD EPYC, Intel Xeon).", "r²SCAN relaxation, in the main cell: 79 s on 32 vCPUs (AMD EPYC).", "r²SCAN relaxation, in the main cell, 11 runs: 6 to 10 s each on one H100.", "HSE06 band edges, in the primitive cell (2 atoms): 10 s on 32 vCPUs (AMD EPYC).", "r²SCAN band edges, in the primitive cell, 2 runs (2 atoms): 6 to 20 s each on 32 vCPUs (AMD EPYC).", "HSE06 relaxation, in the main cell, 6 runs: 16 to 46 s each on one H100.", "r²SCAN single point, in the main cell on 2×2×2 k-points: 239 s on 32 vCPUs (AMD EPYC).", "r²SCAN single point, in the main cell on 2×2×2 k-points, 9 runs: 10 to 33 s each on one H100.", "r²SCAN single point, in the main cell, 3 runs: 5 to 9 s each on one H100.", "r²SCAN relaxation, in the large cell, 4 runs: 14 to 40 s each on one H100."]}